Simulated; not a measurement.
{"formula": "CsTlPbBr6", "space_group": "P312", "property": "relaxed structure and formation energy", "method": {"name": "r²SCAN+rVV10", "program": "dft"}, "notes": ["A learned potential took the relaxation's first steps, and DFT finished it. No distortion of lower symmetry was looked for, except any that an order of spins or orbitals brings, so the crystal may be unstable against one.", "The values with spin–orbit coupling rest on a further run, with no atom moved. All the others leave it out. In our tests on four compounds of Pb, formation energies lay 0.12 eV per atom below measured enthalpies on average without the coupling, and 0.03 below with it.", "The hull is built from a list of measured and predicted phases of these elements, in the same method. Most of those were relaxed by a learned potential and then loosely by DFT, which in a few left the potential's cell as it was.", "Without spin–orbit coupling, which lowers free atoms of Tl, Pb, Bi and Po, the cohesive energy is too high.", "The formation energy is relative to bcc Cs, hcp Tl, fcc Pb and solid Br₂.", "Our list of phases has no other structure of this formula, so none was compared.", "The gap of a halide in r²SCAN+rVV10 is typically 25 to 35% too narrow, by our tests."], "structure": {"cell": {"a": 7.585, "c": 7.463}, "sites": [["Cs", "1a", 0, 0, 0], ["Tl", "1d", "1/3", "2/3", 0.5], ["Pb", "1f", "2/3", "1/3", 0.5], ["Br", "6l", 0.0255, 0.3917, 0.2782]], "relaxed_in": "r²SCAN+rVV10", "before_relaxation": {"source": "a calculated one from the Alexandria database", "space_group": "P312", "cell": {"a": 7.704, "c": 7.859}, "sites": [["Cs", "1a", 0, 0, 0], ["Tl", "1d", "1/3", "2/3", 0.5], ["Pb", "1f", "2/3", "1/3", 0.5], ["Br", "6l", 0.0244, 0.3885, 0.2884]]}}, "values": {"formation_energy_eV_per_atom": -1.04, "energy_above_hull_meV_per_atom": 65, "cohesive_energy_eV_per_atom": 2.72, "band_gap_eV": 1.62, "gap_is_direct": false, "least_direct_gap_eV": 1.89, "density_g_per_cm3": 4.57, "volume_Å3_per_atom": 41.31, "magnetic_order": "none", "formation_energy_with_spin_orbit_eV_per_atom": -1.0, "band_gap_with_spin_orbit_eV": 1.57, "least_direct_gap_with_spin_orbit_eV": 1.82, "dimensions_of_bonding": 3, "is_polar": false, "nearest_neighbours_Å": {"Tl–Br": 2.77, "Pb–Br": 3.02, "Cs–Br": 3.55}, "neighbours": {"Cs": "6 Br at 3.55 Å [CsBr₆ octahedron, angles 87 to 95°]", "Tl": "6 Br at 2.77 Å [TlBr₆ octahedron, angles 86 to 99°]", "Pb": "6 Br at 3.02 Å [PbBr₆ octahedron, angles 78 to 98°]", "Br": "1 Tl at 2.77 Å, 1 Pb at 3.02 Å (Tl–Br–Pb 98°) and 1 Cs at 3.55 Å"}, "lowest_mixture_of_other_formulas": [{"formula": "Cs3Tl2Br9", "space_group": "R-3c", "share_of_atoms": 0.518, "formation_energy_eV_per_atom": -1.289, "structure_is_by_analogy": true}, {"formula": "PbBr2", "space_group": "Pnma", "share_of_atoms": 0.333, "formation_energy_eV_per_atom": -1.055, "structure_is_from": "the Materials Project"}, {"formula": "TlBr3", "space_group": "C2/m", "share_of_atoms": 0.148, "formation_energy_eV_per_atom": -0.577, "structure_is_by_analogy": true}], "energy_above_that_mixture_meV_per_atom": 65}, "notes_on_the_results": {"notes": ["Through its 6 Br, Tl shares edges with 3 Pb. Through its 6 Br, Pb shares edges with 3 Tl. That count leaves out Cs.", "No moments survive from a start with parallel spins.", "The band gap is indirect, from a point near k = (0.66, −0.33, 0.34) to Γ. The least direct gap lies at a point near k = (0.63, −0.3, 0.43). Here k is in the reciprocal axes of the conventional cell."], "on_the_method": {"known_error": "On compounds with a large volume per atom in our tests, it missed measured formation enthalpies by 0.06 eV per atom and volumes by 1.7% on average. Its competing phases and elements may have used any of our builds. Put on one zero, their energies agreed within 0.13 meV per atom in nine of ten, but about one magnetic run in fifty ended in another state."}}, "run_times": {"relaxation_and_ground_state": ["The learned potential PET-MAD, first guess at the structure, which DFT may not use (9 atoms): 10 s on 4 vCPUs (AMD EPYC).", "r²SCAN+rVV10 single point, 2 runs (9 atoms, 3×3×3 k-mesh): 9 s and 17 s (spin-polarised) on 4 vCPUs (Intel Xeon).", "r²SCAN+rVV10 relaxation, 2 runs (9 atoms, 3×3×3 k-mesh): 13 s (2 steps) and 37 s (8 steps) on 4 vCPUs (Intel Xeon).", "r²SCAN+rVV10 relaxation (9 atoms, 5×5×5 k-mesh, 2 steps): 10 s on 16 vCPUs (Intel Xeon).", "r²SCAN+rVV10 single point with band energies, 3 runs (9 atoms, 3×3×3 k-mesh): from 23 s (bands at 39 k-points) to 25 s (bands at 31 k-points) on 4 vCPUs (Intel Xeon), summing to 71 s.", "r²SCAN+rVV10+SOC single point with band energies (9 atoms, 3×3×3 k-mesh, bands at 11 k-points): 13 s on 16 vCPUs (Intel Xeon).", "Together these used 17 vCPU-minutes."]}}